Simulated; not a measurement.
{"formula": "RbCeSe4", "space_group": "P4/nbm", "property": "relaxed structure and formation energy", "method": {"name": "r²SCAN+rVV10", "program": "dft", "known_error": "On compounds with a large volume per atom in our tests, it missed measured formation enthalpies by 0.06 eV per atom and volumes by 1.7% on average. Its competing phases and elements may have used any of our builds. Put on one zero, their energies agreed within 0.13 meV per atom in nine of ten, but about one magnetic run in fifty ended in another state."}, "notes": ["A learned potential took the relaxation's first steps, and DFT finished it. No distortion of lower symmetry was looked for, except any that an order of spins or orbitals brings, so the crystal may be unstable against one.", "The hull is built from a list of measured and predicted phases of these elements, in the same method. Most of those were relaxed by a learned potential and then loosely by DFT, which in a few left the potential's cell as it was.", "The formation energy is relative to bcc Rb, fcc Ce and trigonal Se.", "Our list of phases has no other structure of this formula, so none was compared.", "r²SCAN leaves the 4f electron of trivalent Ce at the Fermi level, which can make an insulator a metal. A partly filled 4f shell has several states in r²SCAN, and a calculation can end in one that is up to 0.1 eV per atom above the lowest.", "Beside the open 4f shell of trivalent Ce, Eu or Yb, the gap in r²SCAN+rVV10 usually opens at the 4f levels, and was 4 to 8 times too narrow in our tests on five oxides.", "r²SCAN+rVV10 can choose the wrong magnetic order, or give one to a crystal that really has none.", "The moment on Ce is the spin alone, without the orbital moment, which opposes the spin and is usually larger."], "caution": "Some of these results are doubtful; see the notes after them.", "values": {"formation_energy_eV_per_atom": -1.368, "energy_above_hull_meV_per_atom": 23, "cohesive_energy_eV_per_atom": 4.03, "band_gap_eV": 0.53, "gap_is_direct": false, "least_direct_gap_eV": 0.68, "density_g_per_cm3": 5.13, "volume_Å3_per_atom": 29.24, "magnetic_order": "ferromagnetic", "kind_of_order_is_decided_in_this_method": false, "net_moment_μB_per_formula_unit": 1.0, "dimensions_of_bonding": 3, "is_polar": false, "nearest_neighbours_Å": {"Se–Se": 2.4, "Ce–Se": 3.07, "Rb–Se": 3.54}, "neighbours": {"Rb": "8 Se at 3.54 Å", "Ce": "8 Se at 3.07 Å [CeSe₈ square antiprism]", "Se": "1 Se at 2.40 Å, 2 Ce at 3.07 Å and 2 Rb at 3.54 Å"}, "lowest_mixture_of_other_formulas": [{"formula": "RbCe2Se6", "space_group": "Immm", "share_of_atoms": 0.75, "formation_energy_eV_per_atom": -1.583, "structure_is_by_analogy": true}, {"formula": "Rb2Se5", "space_group": "P2_12_12_1", "share_of_atoms": 0.146, "formation_energy_eV_per_atom": -0.71, "structure_is_from": "the Materials Project"}, {"formula": "Rb2Se3", "space_group": "Cmc2_1", "share_of_atoms": 0.104, "formation_energy_eV_per_atom": -0.967, "structure_is_from": "the Materials Project"}], "energy_above_that_mixture_meV_per_atom": 23}, "structure": {"origin_choice": 2, "cell": {"a": 6.397, "c": 8.573}, "sites": [["Rb", "2a", 0.25, 0.25, 0], ["Ce", "2b", 0.25, 0.25, 0.5], ["Se", "8m", 0.1174, 0.8826, 0.2924]], "relaxed_in": "r²SCAN+rVV10", "before_relaxation": {"source": "a calculated one from the Alexandria database", "space_group": "P4/nbm", "origin_choice": 2, "cell": {"a": 6.401, "c": 8.763}, "sites": [["Rb", "2a", 0.25, 0.25, 0], ["Ce", "2b", 0.25, 0.25, 0.5], ["Se", "8m", 0.1139, 0.8861, 0.2986]]}}, "notes_on_the_results": {"notes": ["The lowest orders that were compared lie within 1 meV per magnetic atom of each other, so in this method the crystal would order only below about 10 K, if at all, unless other pairs of spins couple more strongly.", "Through its 8 Se, Ce shares edges with 4 Ce. That count leaves out Rb.", "The relaxed crystal is itself among the listed phases, one built by analogy with a form of KCeSe₄.", "The magnetic order is undecided, since the lowest states are too close to rank with confidence.", "The band gap is indirect, from Z to a point near k = (0.27, 0.27, 0.03). Both edges of the gap belong to the majority spin. The least direct gap within one spin lies at a point near k = (0.26, 0.26, 0.03). Here k is in the reciprocal axes of the conventional cell."]}, "run_times": {"relaxation_and_ground_state": ["The learned potential PET-MAD, first guess at the structure, which DFT may not use (12 atoms): 9 s on 4 vCPUs (Intel Xeon).", "r²SCAN+rVV10 single point, 2 runs (12 atoms, 36 k-points): 7 s (light settings) and 21 s (spin-polarised) on 4 vCPUs (Intel Xeon).", "r²SCAN+rVV10 relaxation, 2 runs (12 atoms, spin-polarised): 80 s (96 k-points, 2 steps) and 2.6 min (64 k-points, 7 steps) on 16 vCPUs (Intel Xeon).", "r²SCAN+rVV10 single point, 7 runs (spin-polarised): from 51 s (24 atoms, 16 k-points, light settings) to 3.8 min (24 atoms, 48 k-points) on 16 vCPUs (Intel Xeon), summing to 12 min.", "r²SCAN+rVV10 single point, 6 runs (spin-polarised): from 87 s (12 atoms, 32 k-points, light settings) to 3.0 min (12 atoms, 96 k-points) on 4 vCPUs (Intel Xeon), summing to 14 min.", "r²SCAN+rVV10 single point with band energies, 4 runs (12 atoms, 96 k-points, spin-polarised): from 38 s (bands at 22 k-points) to 77 s (bands at 63 k-points) on 16 vCPUs (Intel Xeon), summing to 3.9 min.", "Together these used 6.3 vCPU-hours."]}}